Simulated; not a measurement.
{"formula": "Ca2ZnWN4", "space_group": "Pmn2_1", "property": "Seebeck coefficient against doping and temperature", "of": {"carriers": "electrons"}, "method": {"name": "Boltzmann equation at a constant relaxation time, on HSE06's bands with spin–orbit coupling, as our own script fitted them to its levels and r²SCAN's", "program": "The DFT code and BoltzTraP2 26.3.1", "known_error": "In our only tests with gaps over 1 eV in r²SCAN, on three oxides and TiCoSb, whose gaps reach 2.2 eV, it fell short of all 14 measured coefficients, typically by a third."}, "notes": ["BoltzTraP2 interpolated the bands from 171 k-points that symmetry leaves distinct, and misses further points near the edges by about 1 meV.", "Each mass is that of one parabolic band with as many electrons and the same conductivity or Seebeck coefficient.", "The values without an axis are for grains of all orientations side by side.", "While one sign of carrier conducts, the coefficient depends on how the relaxation time changes with energy, and not on its length. The second set of values has scattering in proportion to the density of states, which in doped crystals missed measurements by more, nearly always falling short, and sometimes had the wrong sign.", "The highest power factor is sought among the dopings of 10¹⁷ to 10²¹ per cm³ that give the coefficient the carriers' own sign, and leave the Fermi level within 0.5 eV of the gap.", "Doping only moves the Fermi level in the static crystal's bands, which is crude at 10²¹ per cm³. Phonon drag and polarons are left out, and whether the crystal can be so doped or so heated isn't calculated.", "The remaining notes are on the crystal's structure and ground state.", "The gap in r²SCAN is typically 20 to 30% too narrow, by our tests."], "caution": "The crystal's structure or ground state is in some doubt; see the notes after the results.", "values": {"net_doping_per_cm3": [1e+18, 1e+19, 1e+20, 1e+21], "seebeck_coefficient_microvolt_per_K": {"300 K": [-610, -412, -215, -48], "600 K": [-675, -476, -278, -90], "900 K": [-711, -512, -314, -120]}, "seebeck_coefficient_with_scattering_by_density_of_states_microvolt_per_K": {"300 K": [-596, -398, -205, -34], "600 K": [-659, -460, -262, -67], "900 K": [-689, -490, -292, -94]}, "seebeck_coefficient_by_axis_microvolt_per_K": {"a": {"300 K": [-620, -422, -224, -56], "600 K": [-688, -490, -291, -107], "900 K": [-730, -531, -333, -140]}, "b": {"300 K": [-618, -420, -222, -43], "600 K": [-675, -476, -277, -72], "900 K": [-700, -501, -302, -95]}, "c": {"300 K": [-600, -402, -206, -44], "600 K": [-665, -466, -268, -83], "900 K": [-701, -503, -305, -113]}}, "conductivity_over_relaxation_time_1e18_per_ohm_m_s": {"300 K": [0.015, 0.15, 1.6, 20], "600 K": [0.017, 0.17, 1.8, 19], "900 K": [0.018, 0.18, 1.8, 19]}, "conductivity_over_relaxation_time_by_axis_1e18_per_ohm_m_s": {"a": {"300 K": [0.013, 0.13, 1.4, 21], "600 K": [0.017, 0.17, 1.7, 21], "900 K": [0.019, 0.19, 1.9, 22]}, "b": {"300 K": [0.01, 0.1, 1.1, 14], "600 K": [0.012, 0.12, 1.2, 13], "900 K": [0.012, 0.12, 1.2, 12]}, "c": {"300 K": [0.022, 0.22, 2.2, 24], "600 K": [0.023, 0.23, 2.3, 23], "900 K": [0.023, 0.23, 2.3, 22]}}, "fermi_level_above_the_conduction_band_bottom_eV": {"300 K": [-0.12, -0.06, 0.01, 0.19], "600 K": [-0.28, -0.16, -0.04, 0.18], "900 K": [-0.46, -0.28, -0.1, 0.17]}, "conductivity_mass_in_electron_masses": {"300 K": [1.9, 1.9, 1.8, 1.4], "600 K": [1.6, 1.6, 1.6, 1.5], "900 K": [1.6, 1.6, 1.6, 1.5]}, "seebeck_mass_in_electron_masses": {"300 K": [2.5, 2.5, 2.4, 1.6], "600 K": [2.0, 2.0, 2.0, 1.6], "900 K": [1.8, 1.8, 1.8, 1.5]}, "highest_power_factor_over_relaxation_time_1e10_W_per_m_K2_s": {"300 K": 8.2, "600 K": 19, "900 K": 29}, "doping_at_that_power_factor_per_cm3": {"300 K": 2e+20, "600 K": 4e+20, "900 K": 6e+20}, "seebeck_coefficient_at_that_power_factor_microvolt_per_K": {"300 K": -148, "600 K": -154, "900 K": -163}, "gap_of_these_bands_eV": 3.38}, "structure": {"cell": {"a": 6.98, "b": 6.327, "c": 5.475}, "sites": [["Ca", "4b", 0.2477, 0.1827, 0], ["Zn", "2a", 0, 0.3376, 0.4849], ["W", "2a", 0, 0.6608, 0.9805], ["N", "2a", 0, 0.3963, 0.1231], ["N", "2a", 0, 0.6231, 0.6468], ["N", "4b", 0.2292, 0.8104, 0.0544]], "relaxed_in": "r²SCAN", "starting_structure": "a calculated one from the Alexandria database"}, "ground_state": {"method": "r²SCAN", "program": "dft", "energy_above_hull_meV_per_atom": 58, "magnetic_order": "none"}, "notes_on_the_results": {"notes": ["The bands are r²SCAN's, corrected by a fit to HSE06's own levels at 38 k-points. Near the edges the fit misses a point that is left out of it by about 3 meV, on average.", "The bands have a gap of 3.38 eV, against a gap of 2.64 eV in r²SCAN with spin–orbit coupling.", "Within 0.3 eV of their bottom, the conduction bands have minima at Γ (one valley).", "The remaining notes are on the crystal's structure and ground state.", "The crystal lies 58 meV per atom above another structure of this formula, one from our own calculations in space group P2_1/m."]}, "run_times": {"this_property": ["r²SCAN+SOC single point with band energies, 6 runs (16 atoms, 48 k-points): from 21 s (bands at 4 k-points) to 48 s (bands at 84 k-points) on 16 vCPUs (Intel Xeon), summing to 3.1 min.", "Gaussian-process model of a hybrid's correction to the bands, 3 runs: 1 to 2 s each on 4 vCPUs (AMD EPYC), summing to 5 s.", "HSE06+SOC single point with band energies, 3 runs (16 atoms, 3×3×3 k-mesh, light settings): from 2.2 min (bands at 9 k-points) to 5.8 min (bands at 12 k-points) on 16 vCPUs, summing to 12 min.", "BoltzTraP2, band interpolation and Boltzmann transport (16 atoms, 22 bands, 171 irreducible k-points): 7 s on 4 vCPUs (AMD EPYC).", "BoltzTraP2, band interpolation and search for valleys (16 atoms, 22 bands, 171 irreducible k-points): 4 s on 4 vCPUs (AMD EPYC).", "Together these used 3.9 vCPU-hours."]}}